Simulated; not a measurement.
{"formula": "BaAg2GeTeS3", "space_group": "P1", "property": "band gap under pressure", "method": {"name": "r²SCAN+rVV10, from cells of slightly less and more volume with the shape and atoms relaxed, at 0 K", "program": "dft", "known_error": "In our tests of r²SCAN on nine mostly stiff crystals without moments, the gap's dE/d ln V was on average 1.0 eV from the measured one and its dE/dP 7 meV per GPa, though a soft crystal's error per GPa can be many times that."}, "notes": ["The slopes leave out spin–orbit coupling, which can change them.", "The remaining notes are on the crystal's structure and ground state.", "r²SCAN+rVV10 puts Cu's and Ag's filled d levels too high, so such a compound's gap is typically 0.6 to 1.1 eV too narrow, and can close."], "caution": "Some of these results are doubtful; see the notes after them.", "values": {"gap_slope_with_pressure_meV_per_GPa": null, "gap_slope_with_log_volume_eV": null, "least_direct_gap_slope_with_log_volume_eV": null, "hydrostatic_bulk_modulus_GPa": 31.9}, "structure": {"cell": {"a": 6.277, "b": 6.355, "c": 6.509, "alpha": 112.88, "beta": 114.03, "gamma": 98.78}, "sites": [["Ag", "1a", 0, 0, 0], ["Ag", "1a", 0.4074, 0.3532, 0.0298], ["Ba", "1a", 0.2233, 0.6607, 0.5462], ["Ge", "1a", 0.6632, 0.1142, 0.4728], ["Te", "1a", 0.0145, 0.497, 0.9019], ["S", "1a", 0.3162, 0.1445, 0.4726], ["S", "1a", 0.6607, 0.1095, 0.1278], ["S", "1a", 0.7252, 0.79, 0.5029]], "relaxed_in": "r²SCAN+rVV10", "starting_structure": "a calculated one from the Open Quantum Materials Database"}, "ground_state": {"method": "r²SCAN+rVV10", "program": "dft", "energy_above_hull_meV_per_atom": 50, "band_gap_eV": 0.73, "band_gap_with_spin_orbit_eV": 0.72, "magnetic_order": "none"}, "notes_on_the_results": {"notes": ["With 2% less and more volume (steps of 0.02 in ln V), and the shape and atoms relaxed, the pressure changes by +0.67 and −0.61 GPa, which is a bulk modulus of 31.9 GPa. Each 1% of volume changes a by 0.47%, b by 0.21% and c by 0.39%, and the angles too.", "The r²SCAN+rVV10 gap changes by −45 meV when squeezed and by +54 meV when stretched. Those make no single slope. The squeezed side alone gives a dE/d ln V of 2.23 eV and the stretched side 2.71, and neither counts as a result.", "The least direct gap changes by −45 meV when squeezed and by +54 meV when stretched. Those make no single slope. The squeezed side alone gives a dE/d ln V of 2.23 eV and the stretched side 2.71, and neither counts as a result."]}, "run_times": {"this_property": ["r²SCAN+rVV10 relaxation in a fixed cell, 11 runs (8 atoms, 6×6×6 k-mesh): from 24 s (3 steps) to 46 s (6 steps) on 16 vCPUs, summing to 6.3 min.", "r²SCAN+rVV10 single point with band energies, 3 runs (8 atoms, 5×5×5 k-mesh, bands at 96 k-points): 11 to 13 s each on 16 vCPUs (AMD EPYC), summing to 36 s.", "Together these used 1.9 vCPU-hours."]}}